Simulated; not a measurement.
{"formula": "HgSb4S8", "space_group": "C2/c", "property": "the band gap in LAK, TASK, mTASK or HLE17, semilocal stand-ins for a hybrid", "method": {"name": "a meta-GGA made for gaps, starting from the crystal as relaxed in r²SCAN+rVV10", "program": "VASP 6.6.1", "settings": {"functional": "LAK"}, "run_in": "LAK", "in_general": "Each meta-GGA is self-consistent on the ground state's structure and magnetic order, without spin–orbit coupling. In our tests against measured gaps, mean errors for s–p semiconductors and wide-gap insulators were: TASK +0.1 and −0.5 eV, mTASK +0.4 and +0.5, LAK −0.2 and −2.4, HLE17 −0.3 and −1.7, and r²SCAN −0.6 and −2.5. All were low for oxides with empty d shells, and TASK averaged −0.7 in oxides and fluorides. VASP gives the levels, and our own scripts find the band edges. Any check in GPAW calls Libxc through a wrapper of our own for LAK and HLE17, and makes some of its PAW files afresh."}, "values": {"band_gap_in_LAK_in_eV": 1.58, "excess_of_the_least_direct_gap_over_the_band_gap_in_LAK_in_eV": 0.07}, "structure": {"cell": {"a": 21.714, "b": 3.926, "c": 30.305, "beta": 104.1}, "sites": [["Hg", "4a", 0, 0, 0], ["Hg", "4e", 0, 0.5022, 0.25], ["Sb", "8f", 0.0745, 0.0202, 0.8693], ["Sb", "8f", 0.0746, 0.4828, 0.1193], ["Sb", "8f", 0.2142, 0.4727, 0.0423], ["Sb", "8f", 0.2142, 0.0449, 0.7921], ["S", "8f", 0.0387, 0.0023, 0.672], ["S", "8f", 0.0387, 0.4982, 0.4221], ["S", "8f", 0.0924, -0.0022, 0.5596], ["S", "8f", 0.0923, 0.4999, 0.3096], ["S", "8f", 0.1822, 0.4846, 0.2286], ["S", "8f", 0.1823, 0.0059, 0.9787], ["S", "8f", 0.2225, 0.0103, 0.6486], ["S", "8f", 0.2224, 0.4933, 0.8986]], "relaxed_in": "r²SCAN+rVV10", "starting_structure": "a measured one from the Crystallography Open Database"}, "notes_on_the_results": {"notes": ["Band gap in LAK, by VASP, on the structure that r²SCAN+rVV10 gave: 1.58 eV, indirect, from Γ to a point near k = (0.44, 0, −0.35). At their nearest, the two edges' k-points lie 0.13 Å⁻¹ apart. The least direct gap is 1.65 eV, at a point near k = (0.17, 0, −0.19). Here k is in the reciprocal axes of the conventional cell.", "Band gap in r²SCAN+rVV10 itself, by our DFT code in the ground state: 1.30 eV, indirect, from a point near k = (0.13, 0.22, 0.03) to a point near k = (0.42, 0, −0.36)."]}, "run_times": {"this_calculation": ["VASP, LAK ground state and band-edge search (52 atoms, 12 k-points): 3.2 h on 16 vCPUs (AMD EPYC)."]}}